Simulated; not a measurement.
{"formula": "HgI2Cl", "space_group": "P1", "property": "band gap", "method": {"name": "HSE06, without phonons or spin–orbit coupling, but for the values that name the coupling", "program": "dft", "known_error": ""}, "notes": ["HSE06's band edges were sought on its k-mesh, at points where the ground state's bands lie at or near their edges, and where its own levels pointed to a narrower gap. So a place that symmetry doesn't fix is usually taken from those bands, and is only rough.", "The change that spin–orbit coupling makes to the gap is from HSE06 made self-consistent with it.", "Coordinates of k are in the reciprocal axes of the conventional cell."], "caution": "The crystal's structure or ground state is in some doubt; see the notes after the results.", "values": {"band_gap_eV": 2.68, "gap_type": "indirect", "valence_top_at": "near k = (0.27, 0.23, −0.16)", "conduction_bottom_at": "near k = (0.19, 0, 0.12)", "least_direct_gap_eV": 2.79, "least_direct_gap_at": "near k = (0.19, 0, 0.12)", "band_gap_with_spin_orbit_eV": 2.44, "least_direct_gap_with_spin_orbit_eV": 2.54}, "structure": {"cell": {"a": 6.689, "b": 7.093, "c": 7.274, "alpha": 64.09, "beta": 73.97, "gamma": 69.17}, "sites": [["Hg", "1a", 0, 0, 0], ["Hg", "1a", 0.3905, 0.4131, 0.8241], ["I", "1a", 0.3678, 0.8289, 0.613], ["I", "1a", 0.5077, 0.3645, 0.3336], ["I", "1a", 0.9307, 0.4178, 0.7835], ["I", "1a", 0.9012, 0.0854, 0.4526], ["Cl", "1a", 0.0386, 0.6274, 0.1833], ["Cl", "1a", 0.4895, 0.0326, 1.0077]], "relaxed_in": "r²SCAN+rVV10", "starting_structure": "a calculated one from the Alexandria database"}, "ground_state": {"method": "r²SCAN+rVV10", "program": "dft", "energy_above_hull_meV_per_atom": 28, "band_gap_eV": 2.02, "band_gap_with_spin_orbit_eV": 1.79, "magnetic_order": "none"}, "notes_on_the_results": {"notes": ["The remaining notes are on the crystal's structure and ground state.", "The crystal's relaxation moved far from the starting structure."]}, "run_times": {"this_property": ["HSE06 single point with band energies, 2 runs (8 atoms): 27 s (18 k-points, bands at 4 k-points) and 66 s (36 k-points, bands at 10 k-points) on 16 vCPUs (Intel Xeon).", "HSE06+SOC single point with band energies (8 atoms, 18 k-points, bands at 4 k-points): 3.7 min on 16 vCPUs (Intel Xeon).", "Together these used 85 vCPU-minutes."]}}